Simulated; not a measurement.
{"formula": "Ti4InN", "space_group": "Cmcm", "property": "surface energy and work function", "of": {"face": "(0 2 1)", "terminations": ["Ti, with TiN at 0.22 Å, Ti at 0.42 Å and TiN at 0.62 Å beneath it as cut", "Ti, with In at 0.31 Å beneath it as cut"]}, "method": {"name": "r²SCAN on a slab", "program": "dft", "known_error": "In our r²SCAN tests on four faces of Fe and Ni, work functions were 0.25 to 1.0 eV too low, and Fe's mean surface energy matched measurement; other magnets' are untested."}, "notes": ["The slab was started in the crystal's magnetic order, and no other was tried at the face.", "The surface stress is rough: in our test on one face of a metal, it went from 0.8 to 1.9 N/m with the mesh and the thickness.", "The moments are sizes, for each element's outermost atoms, however deep those lie. Each is within a sphere whose radius is about 0.4 of its atom's shortest bond, so a change in that bond at the face changes the value by that alone.", "The slab's two sides differ, so its energy and stress are their means, and any pair of numbers is in the order of the terminations.", "The slab is bare and stoichiometric. A learned potential (PET-OMat) chose its cut and starting positions, from which r²SCAN relaxed it, with its middle held. A reconstruction may have been missed, and no other thickness was tried."], "caution": "The crystal's structure or ground state is in some doubt; see the notes after the results.", "values": {"mean_surface_energy_J_per_m2": 1.82, "work_function_eV": [3.47, 3.86], "mean_tensile_surface_stress_averaged_over_directions_N_per_m": 1.7, "outer_atoms_move_out_from_slab_middle_A": [{"Ti": 0.03}, {"Ti": -0.15}], "moment_within_spheres_of_topmost_atoms_μB": [{"Ti": 0.44}, {"Ti": 1.33}], "their_moment_within_spheres_in_the_crystal_μB": [{"Ti": 0.28}, {"Ti": 0.28}]}, "structure": {"cell": {"a": 4.417, "b": 14.23, "c": 5.828}, "sites": [["Ti", "4a", 0, 0, 0], ["Ti", "4c", 0, 0.395, 0.25], ["Ti", "8f", 0, 0.2013, 0.5042], ["In", "4c", 0, 0.608, 0.25], ["N", "4c", 0, 0.8997, 0.25]], "relaxed_in": "r²SCAN", "starting_structure": "a calculated one from the Alexandria database", "slab": {"atoms": 36, "thickness_A": 13.5, "surface_cell": {"a": 4.42, "b": 9.46, "gamma": 103.5}}}, "ground_state": {"method": "r²SCAN", "program": "dft", "energy_above_hull_meV_per_atom": 66, "magnetic_order": "ferrimagnetic", "kind_of_order_is_decided_in_this_method": false}, "notes_on_the_results": {"notes": ["The cut breaks 24.6 Ti–Ti (2.86 to 3.13 Å), 19.7 Ti–In (2.91 to 3.07 Å) and 4.9 Ti–N (2.03 to 2.04 Å) bonds per nm², for the two new faces together.", "Another cut of this face gives 1.84 J/m², as the mean of its two sides.", "The remaining notes are on the crystal's structure and ground state.", "DFT often gives a metal weak moments that the real one lacks, so this one's may not be real."]}, "run_times": {"this_property": ["The learned potential PET-OMat, first guess at the structure, which DFT may not use (12 atoms): 8 s on 4 vCPUs (AMD EPYC).", "The learned potential PET-OMat, screening and relaxations of candidate slabs, 4 runs: from 47 s (at most 127 atoms, 1 face) to 3.4 min (at most 96 atoms, 13 faces) on 16 vCPUs, summing to 7.4 min.", "r²SCAN relaxation in a fixed cell (60 atoms, 21 k-points, spin-polarised, cell with vacuum, 5 steps): 8 s on one H100 GPU.", "r²SCAN single point, 3 runs (spin-polarised): from 71 s (12 atoms, 1,170 k-points) to 2.7 min (60 atoms, 40 k-points, cell with vacuum) on 16 vCPUs, summing to 5.8 min.", "r²SCAN relaxation in a fixed cell, 4 runs (spin-polarised, cell with vacuum): from 64 s (24 atoms, 63 k-points, 6 steps) to 22 min (72 atoms, 20 k-points, 10 steps) on 16 vCPUs (AMD EPYC), summing to 33 min.", "r²SCAN single point, 6 runs (spin-polarised): from 56 s (24 atoms, 130 k-points, cell with vacuum) to 24 min (72 atoms, 42 k-points, cell with vacuum) on 16 vCPUs (AMD EPYC), summing to 36 min.", "Together these used 22 vCPU-hours and 8 s of an H100.", "These runs were for 5 cuts of its faces together."]}}